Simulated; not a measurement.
{"formula": "Ni6AlSb", "space_group": "P4/mmm", "property": "magnetic moments under pressure", "method": {"name": "r²SCAN, from cells of slightly less and more volume with the shape and atoms relaxed, at 0 K", "program": "dft", "known_error": "In our tests of r²SCAN on three strongly magnetic metals, the net moment's fall with pressure was within 12% of the measured one in two of them, but three times too small in YFe₂, and in 29 crystals whose d ln m/d ln V was 1 or more, another meta-GGA found no magnetic order in half, and typically differed by a factor of two in the rest."}, "notes": ["The values leave out spin–orbit coupling."], "caution": "The crystal's structure or ground state is in some doubt; see the notes after the results.", "structure": {"cell": {"a": 3.614, "c": 7.193}, "sites": [["Ni", "1a", 0, 0, 0], ["Ni", "1b", 0, 0, 0.5], ["Ni", "4i", 0, 0.5, 0.2389], ["Al", "1c", 0.5, 0.5, 0], ["Sb", "1d", 0.5, 0.5, 0.5]], "relaxed_in": "r²SCAN", "starting_structure": "a calculated one, made by putting other elements into a structure from the Materials Project or the Crystallography Open Database and relaxing it with the learned potential PET-OMat"}, "values": {"log_moment_slope_with_log_volume": 4.56, "hydrostatic_bulk_modulus_GPa": 195}, "ground_state": {"method": "r²SCAN", "program": "dft", "energy_above_hull_meV_per_atom": 9, "magnetic_order": "antiferromagnetic", "kind_of_order_is_decided_in_this_method": false}, "notes_on_the_results": {"notes": ["With 2% less and more volume (steps of 0.02 in ln V), and the shape and atoms relaxed, in the same magnetic order, the pressure changes by +4.09 and −3.71 GPa, which is a bulk modulus of 195 GPa. Each 1% of volume changes a by 0.32% and c by 0.36%.", "The integral of the spin density's size, which is 0.12 μB per atom, changes by −8.91% when squeezed and by +9.34% when stretched, so d ln m/d ln V is 4.56.", "The remaining notes are on the crystal's structure and ground state.", "The magnetic order is undecided, since the lowest states are too close to rank with confidence. DFT often gives a metal weak moments that the real one lacks, so this one's may not be real."]}, "run_times": {"this_property": ["r²SCAN relaxation in a fixed cell, 7 runs (16 atoms, 484 k-points, spin-polarised): from 24 s (1 step) to 49 s (3 steps) on 16 vCPUs (AMD EPYC), summing to 3.8 min."]}}